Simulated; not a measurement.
{"formula": "Na3Pu2HfSe6", "space_group": "C2/m", "property": "band gap", "method": {"name": "HSE06, without phonons or spin–orbit coupling", "program": "dft", "known_error": "In our tests HSE06 left no gap in two magnets that are measured to have one of about 1 eV or more."}, "notes": ["The calculation keeps the crystal's symmetry, so it could miss a gap that needs orbitals or charges to order, or atoms to pair.", "The remaining notes are on the crystal's structure and ground state.", "A partly filled 5f shell has several states in r²SCAN, and a calculation can end in one that is up to 0.1 eV per atom above the lowest, with another gap and another ranking of the magnetic orders. In our tests, r²SCAN's volumes for metals with moments on plutonium ran from 6% too small to 10% too large.", "The ground state's moments on plutonium are the spins alone, without the orbital moments that spin–orbit coupling brings. The real moments on plutonium, and their order, may be quite different, and in many such metals they vanish.", "DFT can miss strong correlation in the 5f bands of plutonium, so the real states at the Fermi level may be quite different.", "r²SCAN+rVV10 can give a metal moments that are too large, or that the real one lacks, and can choose the wrong order."], "caution": "The crystal's structure or ground state is in some doubt; see the notes after the results.", "structure": {"cell": {"a": 7.088, "b": 12.408, "c": 7.244, "beta": 109.41}, "sites": [["Na", "2a", 0, 0, 0], ["Na", "4g", 0, 0.3292, 0], ["Pu", "4h", 0, 0.1658, 0.5], ["Hf", "2d", 0, 0.5, 0.5], ["Se", "4i", 0.2671, 0, 0.732], ["Se", "8j", 0.2323, 0.3452, 0.7328]], "relaxed_in": "r²SCAN+rVV10", "starting_structure": "a calculated one from the Alexandria database"}, "values": {"band_gap_eV": 0.0}, "ground_state": {"method": "r²SCAN+rVV10", "program": "dft", "energy_above_hull_meV_per_atom": 13, "band_gap_eV": 0.0, "band_gap_with_spin_orbit_eV": 0.0, "magnetic_order": "ferromagnetic", "kind_of_order_is_decided_in_this_method": false}, "notes_on_the_results": {"notes": ["It isn't counted as a half-metal in HSE06: the minority spin has a gap of 2.88 eV, but the Fermi level lies at or beyond its upper edge.", "The remaining notes are on the crystal's structure and ground state.", "The magnetic order is undecided, since the lowest states are too close to rank with confidence."]}, "run_times": {"this_property": ["HSE06 single point with band energies (12 atoms, 4×4×4 k-mesh, bands at 8 k-points, spin-polarised): 21 min on 16 vCPUs (Intel Xeon).", "HSE06 single point with band energies (12 atoms, 4×4×4 k-mesh, bands at 8 k-points, spin-polarised): 15 min on 32 vCPUs (AMD EPYC).", "PBEsol+U single point, 3 runs (12 atoms, 8 k-points, spin-polarised): 14 s to 1.9 min each on 4 vCPUs (Intel Xeon), summing to 3.1 min.", "PBEsol+U search for the lowest filling of the orbitals (12 atoms, 8 k-points, spin-polarised, light settings): 4.7 min on 4 vCPUs (Intel Xeon).", "Together these used 14 vCPU-hours."]}}